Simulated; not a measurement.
{"formula": "VS", "space_group": "P6_3/mmc", "property": "band gap and magnetic moments under pressure", "method": {"name": "r²SCAN, from cells of slightly less and more volume with the shape and atoms relaxed, at 0 K", "program": "dft", "known_error": "In our tests of r²SCAN on nine mostly stiff crystals without moments, the gap's dE/d ln V was on average 1.0 eV from the measured one and its dE/dP 7 meV per GPa, though a soft crystal's error per GPa can be many times that, and those tests say nothing of a magnet's slopes."}, "notes": ["The remaining notes are on the crystal's structure and ground state.", "A non-collinear magnetic order, of which none was calculated, may be lower.", "r²SCAN can choose the wrong magnetic order, or give one to a crystal that really has none."], "caution": "The crystal's structure or ground state is in some doubt; see the notes after the results.", "values": {"gap_slope_with_pressure_meV_per_GPa": -24.7, "gap_slope_with_log_volume_eV": 2.36, "least_direct_gap_slope_with_log_volume_eV": 2.14, "log_moment_slope_with_log_volume": 0.5, "hydrostatic_bulk_modulus_GPa": 95.6}, "structure": {"cell": {"a": 3.518, "c": 5.848}, "sites": [["V", "2a", 0, 0, 0], ["S", "2c", "1/3", "2/3", 0.25]], "relaxed_in": "r²SCAN", "starting_structure": "a calculated one from the Materials Project"}, "ground_state": {"method": "r²SCAN", "program": "dft", "energy_above_hull_meV_per_atom": 0, "band_gap_eV": 1.2, "magnetic_order": "antiferromagnetic"}, "notes_on_the_results": {"notes": ["With 2% less and more volume (steps of 0.02 in ln V), and the shape and atoms relaxed, in the same magnetic order, the pressure changes by +1.98 and −1.85 GPa, which is a bulk modulus of 95.6 GPa. Each 1% of volume changes a by 0.40%, as a mean over directions in its plane, and c by 0.20%.", "The r²SCAN gap changes by −48 meV when squeezed and by +47 meV when stretched, so dE/d ln V is 2.36 eV and dE/dP is −24.7 meV per GPa.", "The least direct gap changes by −43 meV when squeezed and by +43 meV when stretched, so its dE/d ln V is 2.14 eV and its dE/dP is −22.3 meV per GPa.", "The integral of the spin density's size, which is 1.35 μB per atom, changes by −1.04% when squeezed and by +0.97% when stretched, so d ln m/d ln V is 0.50.", "The remaining notes are on the crystal's structure and ground state.", "In its magnetic order, a distortion strains the crystal by up to 1.0% and shifts atoms by up to 0.09 Å, which is averaged out in the structure that is given.", "Without a U, the gap in r²SCAN of a compound with moments on an open d shell can be several times too narrow."]}, "run_times": {"this_property": ["r²SCAN relaxation in a fixed cell, 6 runs (16 atoms, 160 k-points, spin-polarised): from 25 s (3 steps) to 49 s (4 steps) on 16 vCPUs, summing to 3.4 min.", "r²SCAN single point with band energies, 3 runs (16 atoms, 160 k-points, spin-polarised): from 17 s (bands at 51 k-points) to 25 s (bands at 46 k-points) on 16 vCPUs, summing to 62 s.", "Together these used 71 vCPU-minutes."]}}